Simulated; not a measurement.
{"formula": "MgPtF6", "space_group": "R-3", "property": "large polarons", "method": {"name": "r²SCAN, by Fröhlich's model and Feynman's solution of it, from the band masses, the Born charges and the vibrations at Γ", "program": "dft", "known_error": "In our tests on six simple semiconductors and halides, the electrons' coupling lay within 20% of the value that follows from measurements in five (listed by Devreese, arXiv:cond-mat/0004497) and was half of it in CuCl (whose measured phonon we took from memory), and holes, edges of d or f bands and compounds of Pb, Bi or Po weren't tested."}, "notes": ["Spin–orbit coupling is left out. Where an edge is made of the levels of Pt, other than s levels, it can change that carrier's mass severalfold, and the other values change with the mass.", "Masses are in electron masses, at the polar phonons' energy from each band edge, and α is the Fröhlich coupling. The model leaves out short-range forces, which can trap a carrier whatever its α.", "Here k is in the reciprocal vectors of the cell that is given.", "The remaining notes are on the crystal's structure and ground state.", "In our tests on compounds of Rh, Ir, Pd, Pt or Au with oxygen or a halogen, the gap in r²SCAN was typically 30 to 50% narrower than HSE06's, which may itself be too wide.", "With spin–orbit coupling a gap in r²SCAN is usually too narrow, so it needn't be nearer the real one than the gap without."], "caution": "Some of these results are doubtful; see the notes after them.", "structure": {"cell": {"a": 4.985, "c": 13.666}, "sites": [["Mg", "3a", 0, 0, 0], ["Pt", "3b", 0, 0, 0.5], ["F", "18f", 0.0056, 0.3627, 0.2494]], "relaxed_in": "r²SCAN", "starting_structure": "a calculated one, made by putting other elements into a structure from the Materials Project or the Crystallography Open Database and relaxing it with the learned potential PET-OMat"}, "values": {"electron_frohlich_coupling": 5.57, "electron_polaron_binding_meV": null, "electron_polaron_mass_m_e": null, "hole_frohlich_coupling": 5.55, "hole_polaron_binding_meV": null, "hole_polaron_mass_m_e": null, "mean_longitudinal_polar_phonon_meV": 64}, "ground_state": {"method": "r²SCAN", "program": "dft", "energy_above_hull_meV_per_atom": 0, "magnetic_order": "none"}, "notes_on_the_results": {"notes": ["ε∞ is 2.56 and ε₀ is 4.51, and 1/ε∞ − 1/ε₀, as a mean over directions, is 0.169. The longitudinal polar modes that screen most lie between 34 and 83 meV.", "Electrons, at the zone-boundary point k = (0, 0.5, 1): the conductivity mass is 4.5, and α uses ⟨√m⟩² = 5.0. Summed over the polar modes, α is 5.57, and with a mean phonon of 64 meV the length √(ħ/2mω) is 3.4 Å. The polaron is bound by 395 meV, and its mass is 40. With the band's anisotropy, the coupling is taken to add to the polaron's mass as α = 6.36 would in a round band. By direction and band, the masses run from about 2.5 to 9.9 or more, so one mass stands for them only roughly. The polaron's binding and mass count as no value, since so strongly coupled a carrier may well trap itself and hop, which a large polaron's model doesn't describe.", "Holes, at the zone-boundary point k = (0, 0.5, 1): the conductivity mass is 4.5, and α uses ⟨√m⟩² = 5.0. Summed over the polar modes, α is 5.55, and with a mean phonon of 64 meV the length √(ħ/2mω) is 3.5 Å. The polaron is bound by 393 meV, and its mass is 38. With the band's anisotropy, the coupling is taken to add to the polaron's mass as α = 6.32 would in a round band. By direction and band, the masses run from about 2.8 to 13 or more, so one mass stands for them only roughly. The polaron's binding and mass count as no value, since so strongly coupled a carrier may well trap itself and hop, which a large polaron's model doesn't describe."]}, "run_times": {"this_property": ["r²SCAN DFPT Γ-point phonons, permittivity and Born charges with their ground state (8 atoms, 98 k-points, further k-points of its own for the field's response): 8 s on 16 vCPUs (AMD EPYC).", "r²SCAN single point with band energies (8 atoms, 98 k-points, bands at 189 k-points): 7 s on 4 vCPUs (AMD EPYC).", "Together these used 2.6 vCPU-minutes."]}}